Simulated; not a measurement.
{"material": "amorphous SiO₂/largely crystalline HfO₂ with an oxide layer of 50% Dy and 50% Ga", "family": "dipole layers between amorphous silica and largely crystalline hafnia", "design": {"dopant": "Ga", "codopant": "Dy", "share": 50}, "added_cations_1e14_per_cm2": {"Dy": 3.63, "Ga": 3.63}, "method": "Learned potentials made this structure. NEP89 quenched the two films, and PET-MAD relaxed them, and then, with every mass set to 25 u, melted the middle of the stack at 5000 K, held it at 3200 K for 4.5 ps, cooled it to 1400 K in 9 ps and then to 100 K, and relaxed it. r²SCAN in our DFT code at 500 eV (PAW, Γ point, dipole correction) then relaxed it for up to 12 steps, towards 0.12 eV/Å. Atoms tagged 0 stayed where the potentials put them, and those tagged 2 moved as one body. The undoped stacks' and crystalline oxides' values were calculated beforehand in our DFT code, with the same PAW files. A threshold shift is the vacuum step of a blank, which is the same stack with a layer of HfO₂, less this stack's. The learned potential is poor for open 4f shells, so it melted Y in place of Dy, and only the DFT relaxation tells the two apart. There Dy is trivalent, with its 4f electrons held in the core, so their levels are left out of the gap.", "check_against_measurements": "This method missed its check: for six elements, differences between mean shifts were 0.32 V off, where 0.25 was allowed and predicting no change gives 0.44. That supports a large change's direction, and not its size. The other quantities are unchecked. Measured with Dy alone, in other stacks: about −0.25 V from a 1 nm cap, of which an unknown share reached the interface (Van Elshocht et al., Journal of Vacuum Science and Technology B 27, 209, 2009). No measured shift was compared for Ga.", "limits": "There is no silicon channel, gate metal or fixed charge, and the layer was put at the interface by hand. The potentials have no explicit long-range electrostatics. PET-MAD's energies favour large dipoles more than r²SCAN's do, so it probably exaggerates differences between layers. The slab's free faces can set its gap. The melt's height is fixed by an assumed volume for each oxide, which the added thickness mostly repeats.", "note": "This is one small glass. Its step scatters from glass to glass by 0.6 to 1.2 V, depending on the layer, so only the mean of many is a prediction. A state's shares are as our DFT code divides it among the atoms, and another division would give other shares.", "caution": "Some of these results are doubtful; see the notes after them.", "zero_of_the_shifts": "The blank only adds HfO₂ to HfO₂, which should shift nothing, yet its vacuum step lies 0.26 ± 0.05 V from that of the stack with no layer, for an unknown cause. So the zero of these shifts is unsure by about that much, and those from the blank were mostly more negative than the measured ones. This layer's mean shift is negative from the blank and positive from the stack with no layer, so the calculation doesn't show which way it moves a threshold.", "threshold_shift_of_all_cells_V": {"mean": -0.204, "standard_error": 0.069, "cells": 127, "mean_from_the_stack_with_no_layer": 0.061}, "r2SCAN": {"vacuum_step_hafnia_less_silica_eV": -1.0, "slab_gap_eV": 3.76, "highest_filled_state_shares": {"Si": 0.0, "O": 0.95, "Hf": 0.05, "Ga": 0.0, "Dy": 0.0}, "lowest_empty_state_shares": {"Si": 0.02, "O": 0.54, "Hf": 0.17, "Ga": 0.22, "Dy": 0.05}, "threshold_shift_V": -0.832, "largest_force_left_eV_per_angstrom": 0.101, "dopants": {"Dy": {"effective_coordination_number": 5.51, "oxygen_bond_angstrom": 2.28, "share_of_its_oxygens_on_Si": 0.48, "share_of_its_oxygens_on_Hf": 0.67}, "Ga": {"effective_coordination_number": 4.04, "oxygen_bond_angstrom": 1.873, "share_of_its_oxygens_on_Si": 0.15, "share_of_its_oxygens_on_Hf": 0.85}}, "Si_O_Si_bridges": 41, "oxygens_on_one_Si": 14, "O_O_bonds": 0}, "structure_from_the_learned_potentials": {"cell_angstrom": [10.5, 10.5, 29.0], "elements": "Si O O O O Si O Si O O O O O O O O Si O O O O Si Si O Si Si Si Si O O O O O O O O O Si O O O Si Si O O O Si O Si Si Si Si O O Si O O O O O O O Si Si O O Si Si O Si O O Hf O O O Hf O O Hf O Hf Hf Hf O O O Hf Hf Hf O O O O O O O O O O O Hf O Hf Hf O O O Hf Hf O Hf O Hf O O O O O Hf Hf O O O O O Hf O O O O Hf Hf O Hf O O O O O O O Hf Hf O O O Ga O O O Dy Ga O O O Dy Dy O O Ga O Ga Dy", "tags": "11111001100110100000000001110111011111111100100110011011011010110000000121211111112121121212121212212222112111111121222221222111221221112222122211111111111111111111", "positions_angstrom": [[1.9, 10.06, 11.572], [4.83, 1.943, 15.49], [6.158, 0.56, 17.607], [2.969, 8.812, 11.349], [4.402, 0.562, 10.377], [8.188, 0.898, 6.855], [1.486, 5.811, 5.206], [4.584, 2.132, 10.918], [9.639, 6.959, 13.155], [5.612, 6.841, 7.202], [10.018, 4.666, 8.465], [8.163, 3.038, 10.03], [0.382, 9.495, 11.988], [2.063, 1.444, 7.826], [8.858, 9.218, 10.304], [3.98, 1.221, 5.877], [5.26, 0.381, 6.448], [0.76, 6.857, 7.521], [5.217, 0.581, 8.048], [10.128, 4.132, 5.959], [8.543, 2.496, 7.181], [6.962, 6.324, 8.001], [1.515, 7.2, 6.115], [6.756, 0.891, 6.043], [4.861, 9.972, 9.156], [3.28, 7.745, 12.511], [9.454, 2.242, 10.601], [5.245, 1.744, 17.019], [9.312, 0.175, 5.88], [5.556, 2.96, 9.862], [6.973, 7.006, 13.622], [1.902, 6.804, 12.517], [3.102, 7.544, 6.329], [9.108, 0.983, 11.74], [0.853, 5.079, 13.812], [3.217, 2.949, 11.163], [6.245, 9.35, 9.772], [0.665, 6.684, 13.615], [1.691, 0.079, 10.047], [10.279, 1.62, 9.356], [6.655, 5.347, 9.291], [6.405, 3.492, 12.949], [1.259, 4.335, 5.919], [4.125, 8.691, 8.463], [1.492, 5.513, 9.847], [7.865, 5.227, 7.135], [2.407, 1.551, 6.195], [4.684, 6.615, 15.139], [8.382, 7.834, 13.786], [0.943, 5.465, 8.342], [9.067, 4.085, 7.214], [7.725, 9.164, 9.152], [5.879, 3.196, 17.528], [0.387, 9.993, 7.745], [9.315, 9.795, 11.729], [9.906, 5.692, 16.071], [1.448, 0.438, 5.5], [5.457, 2.277, 12.373], [6.777, 4.457, 11.692], [7.754, 7.709, 8.434], [7.77, 3.007, 13.674], [8.077, 10.421, 8.2], [6.791, 3.969, 10.148], [5.517, 6.306, 13.759], [0.643, 8.482, 5.562], [5.111, 9.277, 6.123], [0.287, 9.986, 6.122], [4.492, 8.036, 7.007], [2.027, 2.975, 5.462], [0.948, 0.635, 8.746], [1.867, 4.512, 7.422], [4.559, 6.709, 12.463], [8.418, 9.67, 22.256], [8.671, 8.203, 15.324], [4.537, 9.663, 23.742], [2.588, 3.103, 16.241], [10.039, 0.915, 19.663], [9.541, 3.114, 15.871], [8.547, 2.869, 20.154], [2.976, 7.82, 15.664], [6.065, 5.9, 19.23], [4.738, 7.897, 19.579], [0.584, 0.908, 23.353], [2.276, 2.816, 18.432], [7.303, 0.921, 21.973], [8.738, 6.164, 20.185], [8.622, 9.642, 20.092], [5.835, 0.916, 23.366], [9.999, 4.441, 19.651], [3.175, 6.154, 22.262], [6.057, 8.175, 17.915], [1.728, 9.656, 23.78], [8.464, 4.418, 18.25], [4.538, 6.158, 23.744], [3.473, 9.599, 19.944], [1.73, 6.153, 23.78], [0.904, 1.185, 17.667], [6.983, 6.17, 23.794], [1.733, 2.655, 23.78], [0.608, 2.66, 19.774], [4.588, 4.414, 21.778], [0.586, 7.907, 23.357], [4.584, 0.911, 21.781], [0.585, 4.406, 23.356], [0.998, 4.246, 15.705], [1.015, 2.633, 14.289], [4.541, 2.666, 23.735], [6.911, 5.53, 16.373], [9.641, 2.204, 13.695], [9.975, 7.833, 19.655], [0.705, 6.182, 19.754], [4.768, 0.892, 19.77], [0.996, 7.621, 14.911], [2.254, 6.079, 18.415], [9.83, 0.92, 21.769], [5.991, 2.35, 20.041], [9.835, 7.915, 21.773], [4.588, 7.906, 21.784], [9.788, 9.67, 23.727], [5.834, 4.416, 23.368], [8.421, 6.17, 22.262], [0.74, 7.868, 17.726], [7.306, 7.918, 21.976], [6.984, 2.667, 23.788], [6.98, 9.667, 23.785], [3.83, 1.335, 17.885], [6.787, 3.958, 19.416], [3.219, 2.281, 20.126], [2.057, 0.906, 21.965], [9.789, 6.164, 23.735], [3.484, 4.48, 18.296], [8.419, 2.67, 22.257], [3.174, 9.657, 22.263], [8.852, 0.648, 17.974], [7.351, 9.666, 18.465], [3.442, 8.548, 13.88], [9.832, 4.418, 21.772], [2.061, 7.905, 21.972], [7.305, 4.423, 21.978], [2.057, 4.406, 21.967], [3.349, 6.509, 20.08], [9.791, 2.666, 23.729], [5.836, 7.913, 23.371], [3.173, 2.658, 22.258], [8.351, 9.185, 12.871], [3.422, 7.772, 17.814], [0.878, 4.37, 17.932], [10.011, 7.521, 16.358], [2.345, 0.552, 12.738], [8.619, 7.834, 18.028], [5.986, 9.684, 19.923], [4.52, 4.545, 16.25], [7.09, 6.647, 17.847], [2.423, 5.815, 16.219], [10.304, 3.11, 11.686], [0.578, 9.71, 19.692], [2.754, 1.158, 14.773], [2.133, 9.74, 18.156], [9.665, 0.653, 14.881], [2.613, 9.796, 16.028], [8.474, 4.578, 16.413], [5.589, 4.619, 13.908], [9.849, 1.288, 16.569], [1.692, 4.349, 11.582]]}, "structure_after_r2SCAN": {"cell_angstrom": [10.5, 10.5, 29.0], "elements": "Si O O O O Si O Si O O O O O O O O Si O O O O Si Si O Si Si Si Si O O O O O O O O O Si O O O Si Si O O O Si O Si Si Si Si O O Si O O O O O O O Si Si O O Si Si O Si O O Hf O O O Hf O O Hf O Hf Hf Hf O O O Hf Hf Hf O O O O O O O O O O O Hf O Hf Hf O O O Hf Hf O Hf O Hf O O O O O Hf Hf O O O O O Hf O O O O Hf Hf O Hf O O O O O O O Hf Hf O O O Ga O O O Dy Ga O O O Dy Dy O O Ga O Ga Dy", "tags": "11111001100110100000000001110111011111111100100110011011011010110000000121211111112121121212121212212222112111111121222221222111221221112222122211111111111111111111", "positions_angstrom": [[1.818, 9.917, 11.522], [4.659, 1.704, 15.256], [5.964, 0.254, 17.344], [2.784, 8.612, 11.195], [4.326, 0.5, 10.347], [8.188, 0.898, 6.855], [1.486, 5.811, 5.206], [4.486, 2.073, 10.851], [9.392, 6.772, 12.958], [5.612, 6.841, 7.202], [10.018, 4.666, 8.465], [8.038, 2.932, 9.913], [0.29, 9.426, 11.99], [2.063, 1.444, 7.826], [8.895, 9.134, 10.227], [3.98, 1.221, 5.877], [5.26, 0.381, 6.448], [0.76, 6.857, 7.521], [5.217, 0.581, 8.048], [10.128, 4.132, 5.959], [8.543, 2.496, 7.181], [6.962, 6.324, 8.001], [1.515, 7.2, 6.115], [6.756, 0.891, 6.043], [4.861, 9.972, 9.156], [3.054, 7.514, 12.335], [9.325, 2.15, 10.5], [5.059, 1.454, 16.781], [9.312, 0.175, 5.88], [5.423, 2.946, 9.794], [6.722, 6.884, 13.424], [1.66, 6.608, 12.368], [3.102, 7.544, 6.329], [8.97, 0.876, 11.619], [0.597, 4.866, 13.625], [3.107, 2.85, 11.11], [6.253, 9.366, 9.773], [0.406, 6.472, 13.441], [1.628, 0.048, 10.047], [10.247, 1.61, 9.292], [6.619, 5.319, 9.261], [6.292, 3.376, 12.854], [1.259, 4.335, 5.919], [4.125, 8.691, 8.463], [1.5, 5.48, 9.834], [7.865, 5.227, 7.135], [2.407, 1.551, 6.195], [4.478, 6.397, 14.989], [8.154, 7.668, 13.601], [0.943, 5.465, 8.342], [9.067, 4.085, 7.214], [7.72, 9.158, 9.132], [5.656, 2.9, 17.326], [0.387, 9.993, 7.745], [9.23, 9.696, 11.682], [9.657, 5.392, 15.853], [1.448, 0.438, 5.5], [5.389, 2.158, 12.262], [6.732, 4.348, 11.627], [7.754, 7.709, 8.434], [7.615, 2.918, 13.659], [8.077, 10.421, 8.2], [6.695, 3.908, 10.071], [5.297, 6.129, 13.602], [0.643, 8.482, 5.562], [5.111, 9.277, 6.123], [0.287, 9.986, 6.122], [4.492, 8.036, 7.007], [2.027, 2.975, 5.462], [0.948, 0.635, 8.746], [1.867, 4.512, 7.422], [4.322, 6.467, 12.296], [8.167, 9.287, 21.98], [8.441, 7.982, 15.148], [4.286, 9.28, 23.466], [2.407, 2.843, 16.03], [9.768, 0.589, 19.408], [9.385, 2.803, 15.683], [8.314, 2.467, 19.873], [2.746, 7.546, 15.475], [5.799, 5.561, 18.963], [4.51, 7.541, 19.315], [0.332, 0.526, 23.077], [2.067, 2.49, 18.18], [7.052, 0.538, 21.697], [8.466, 5.782, 19.903], [8.354, 9.265, 19.809], [5.584, 0.533, 23.09], [9.76, 4.083, 19.379], [2.924, 5.772, 21.986], [5.824, 7.826, 17.624], [1.478, 9.274, 23.504], [8.216, 4.036, 17.988], [4.287, 5.775, 23.468], [3.237, 9.252, 19.708], [1.479, 5.771, 23.504], [0.728, 0.863, 17.361], [6.732, 5.787, 23.518], [1.482, 2.272, 23.504], [0.366, 2.301, 19.49], [4.337, 4.031, 21.502], [0.335, 7.524, 23.081], [4.333, 0.528, 21.505], [0.334, 4.024, 23.08], [0.805, 3.996, 15.506], [0.868, 2.415, 14.091], [4.29, 2.283, 23.459], [6.68, 5.192, 16.116], [9.486, 2.057, 13.545], [9.726, 7.487, 19.404], [0.446, 5.832, 19.516], [4.553, 0.538, 19.506], [0.741, 7.37, 14.752], [2.007, 5.762, 18.196], [9.58, 0.538, 21.493], [5.739, 2.019, 19.825], [9.584, 7.532, 21.497], [4.337, 7.523, 21.508], [9.537, 9.287, 23.451], [5.583, 4.034, 23.092], [8.17, 5.787, 21.986], [0.511, 7.543, 17.522], [7.055, 7.535, 21.7], [6.732, 2.285, 23.512], [6.729, 9.285, 23.509], [3.638, 1.032, 17.614], [6.546, 3.62, 19.203], [2.971, 1.893, 19.855], [1.806, 0.524, 21.689], [9.538, 5.782, 23.459], [3.251, 4.164, 18.078], [8.168, 2.288, 21.981], [2.923, 9.274, 21.987], [8.664, 0.246, 17.668], [7.113, 9.308, 18.167], [3.208, 8.295, 13.71], [9.581, 4.035, 21.496], [1.81, 7.522, 21.696], [7.054, 4.04, 21.702], [1.806, 4.023, 21.691], [3.107, 6.161, 19.828], [9.54, 2.283, 23.453], [5.585, 7.531, 23.095], [2.922, 2.275, 21.982], [8.188, 9.05, 12.728], [3.188, 7.452, 17.604], [0.655, 4.052, 17.696], [9.748, 7.213, 16.168], [2.365, 0.368, 12.66], [8.388, 7.457, 17.769], [5.75, 9.325, 19.628], [4.317, 4.262, 16.053], [6.849, 6.292, 17.592], [2.206, 5.523, 15.994], [10.136, 3.023, 11.597], [0.305, 9.384, 19.455], [2.577, 0.912, 14.709], [1.883, 9.407, 17.964], [9.526, 0.4, 14.573], [2.415, 9.497, 15.858], [8.24, 4.235, 16.155], [5.377, 4.451, 13.743], [9.668, 0.938, 16.298], [1.555, 4.22, 11.51]]}, "notes_on_the_results": {"known_limit": "Where our DFT code holds a lanthanide's 4f shell in the core, it uses pslibrary's PAW files with an added f projector. That projector was set by agreement with VASP, so a repeat in VASP isn't wholly independent. "}, "run_times": ["melt and quench of 2 cells with the learned potential PET-MAD, 64 runs (164 atoms): 2,379 to 7,115 s each on 4 vCPUs (AMD EPYC, Intel Xeon).", "r²SCAN relaxation in our DFT code, 128 runs (164 atoms): 133 to 1,207 s each on 16 vCPUs (AMD EPYC, Intel Xeon).", "HSE06 single point in our DFT code, 4 runs (164 atoms): 446 to 975 s each on 16 vCPUs (AMD EPYC, Intel Xeon)."]}